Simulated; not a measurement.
{"formula": "CaAu2SiTe4", "space_group": "I222", "property": "electronic permittivity and Born charges", "method": {"name": "HSE06 perturbation theory, with the ions held, on the structure from r²SCAN+rVV10", "program": "dft", "known_error": "In our tests of HSE06 on 19 crystals without moments, the electronic permittivity was typically 2% from the measured one, and at worst 35% too low."}, "notes": ["The indices and the reflectance, at normal incidence, hold well below the gap and above the vibrations, and the polarisability is by Clausius and Mossotti's relation. A single permittivity is a mean over directions, and the single index and the reflectance follow from the mean electronic permittivity. The principal indices are listed lowest first, and the birefringence is their spread.", "Tensors have x along a and y in the plane of a and b, and a Born tensor is that of the atom at its site's listed position, with a row for each direction of the field.", "The structure's stability wasn't tested in HSE06.", "The values leave out spin–orbit coupling.", "The remaining notes are on the crystal's structure and ground state.", "Without spin–orbit coupling, a narrow gap in r²SCAN+rVV10 of a compound of Sb, Te, Hg or Tl can be too wide as well as too narrow."], "caution": "Some of these results are doubtful; see the notes after them.", "structure": {"cell": {"a": 7.111, "b": 7.618, "c": 9.038}, "sites": [["Ca", "2a", 0, 0, 0], ["Au", "4h", 0.5, 0.3025, 0], ["Si", "2d", 0, 0.5, 0], ["Te", "8k", 0.2022, 0.31, 0.1677]], "relaxed_in": "r²SCAN+rVV10", "starting_structure": "a calculated one from the Alexandria database"}, "values": {"electronic_permittivity": 8.14, "refractive_index": 2.85, "principal_refractive_indices": [2.584, 2.851, 3.099], "birefringence": 0.515, "reflectance_below_the_gap": 0.231, "electronic_polarisability_Å3_per_formula_unit": 41.1, "electronic_permittivity_tensor": [[9.61, 0, 0], [0, 6.68, 0], [0, 0, 8.13]], "born_charges_e": [{"site": "Ca", "mean": 2.62, "tensor": [[2.1, 0, 0], [0, 3.24, 0], [0, 0, 2.53]]}, {"site": "Au", "mean": 0.47, "tensor": [[0.82, 0, -0.2], [0, -0.01, 0], [-0.29, 0, 0.61]]}, {"site": "Si", "mean": 2.08, "tensor": [[2.84, 0, 0], [0, 1.98, 0], [0, 0, 1.43]]}, {"site": "Te", "mean": -1.41, "tensor": [[-1.64, 0.21, -0.51], [-0.25, -1.3, -0.14], [-0.1, -0.01, -1.29]]}]}, "ground_state": {"method": "r²SCAN+rVV10", "program": "dft", "energy_above_hull_meV_per_atom": 96, "magnetic_order": "none"}, "notes_on_the_results": {"notes": ["Those differ slightly, which adds to the error of any difference between the runs, and can by itself fail a check.", "The field's first k-mesh was too coarse, so HSE06's response is from a finer one.", "Light that passes straight through the layers has indices of 2.584 and 3.099, which differ by 0.515.", "Where the gap without exact exchange is narrow or closed, as it is here, HSE06's electronic permittivity can be far off.", "The remaining notes are on the crystal's structure and ground state.", "In a separate calculation of its elastic constants at 0 K, a strain lowered the structure's energy, so it came out mechanically unstable. These values are for it undistorted."]}, "run_times": {"this_property": ["HSE06 single point (8 atoms, 45 k-points): 24 s on 16 vCPUs (Intel Xeon).", "HSE06 DFPT permittivity and Born charges with their ground state (8 atoms, 45 k-points): 15 min on 32 vCPUs (Intel Xeon).", "r²SCAN DFPT permittivity and Born charges with their ground state (8 atoms, 45 k-points): 89 s on 16 vCPUs (Intel Xeon).", "r²SCAN DFPT permittivity and Born charges with their ground state (8 atoms, 144 k-points, further k-points of its own for the field's response): 73 s on 16 vCPUs (Intel Xeon).", "HSE06 DFPT permittivity and Born charges with their ground state (8 atoms, 5×5×5 k-mesh, further k-points of its own for the field's response): 4.5 min on 32 vCPUs (Intel Xeon).", "Together these used 11 vCPU-hours."]}}